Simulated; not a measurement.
{"formula": "SiSeS", "space_group": "Ima2", "property": "electronic permittivity and Born charges", "method": {"name": "HSE06 perturbation theory, with the ions held, on the structure from r²SCAN+rVV10", "program": "dft", "known_error": "In our tests of HSE06 on 19 crystals without moments, the electronic permittivity was typically 2% from the measured one, and at worst 35% too low."}, "notes": ["The indices and the reflectance, at normal incidence, hold well below the gap and above the vibrations, and the polarisability is by Clausius and Mossotti's relation. A single permittivity is a mean over directions, and the single index and the reflectance follow from the mean electronic permittivity. The principal indices are listed lowest first, and the birefringence is their spread.", "Tensors have x along a and y in the plane of a and b, and a Born tensor is that of the atom at its site's listed position, with a row for each direction of the field.", "The structure's stability wasn't tested in HSE06.", "The remaining notes are on the crystal's structure and ground state.", "The gap in r²SCAN+rVV10 is typically 20 to 30% too narrow, by our tests."], "values": {"electronic_permittivity": 4.23, "refractive_index": 2.06, "principal_refractive_indices": [1.91, 1.949, 2.289], "birefringence": 0.379, "reflectance_below_the_gap": 0.119, "electronic_polarisability_Å3_per_formula_unit": 9.76, "electronic_permittivity_tensor": [[5.24, 0, 0], [0, 3.65, 0], [0, 0, 3.8]], "born_charges_e": [{"site": "Si", "mean": 2.35, "tensor": [[4.2, 0.16, 0], [0.2, 1.4, 0], [0, 0, 1.45]]}, {"site": "Se", "mean": -1.03, "tensor": [[-1.91, 0, 0], [0, -0.63, -0.3], [0, -0.35, -0.56]]}, {"site": "S", "mean": -1.32, "tensor": [[-2.3, 0, 0], [0, -0.77, 0.3], [0, 0.41, -0.89]]}]}, "structure": {"cell": {"a": 5.672, "b": 5.731, "c": 9.7}, "sites": [["Si", "4a", 0, 0, 0], ["Se", "4b", 0.25, 0.2289, 0.1238], ["S", "4b", 0.25, 0.6974, 0.383]], "relaxed_in": "r²SCAN+rVV10", "starting_structure": "a calculated one from the Open Quantum Materials Database"}, "ground_state": {"method": "r²SCAN+rVV10", "program": "dft", "energy_above_hull_meV_per_atom": 15, "magnetic_order": "none"}, "run_times": {"this_property": ["HSE06 single point (6 atoms, 3×3×3 k-mesh): 7 s on 16 vCPUs (AMD EPYC).", "HSE06 DFPT permittivity and Born charges with their ground state (6 atoms, 3×3×3 k-mesh, further k-points of its own for the field's response): 34 s on 16 vCPUs (AMD EPYC).", "Together these used 11 vCPU-minutes."]}}